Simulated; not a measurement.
{"property": "core-level binding energies and their shifts (XPS)", "surface": "Si₀.₅Ge₀.₅(100), with OH on each dimer's Si and H on its Ge, on alternate sides of the row", "species": "AlCl3 (aluminium trichloride), adsorbed whole. Its Al is bonded to 1 O of the surface. It accepts 1 hydrogen bond.", "structure_from": "r²SCAN+rVV10 in our DFT code relaxed it, after a search with a learned potential. It's the lowest structure found in which the adsorbate stays whole, and its reactions, which may lead lower, weren't searched for. In that functional it lies at -1.89 eV from the clean slab and the free adsorbate.", "series": ["Core levels after adsorption of the methylaluminium chlorides on Si₀.₅Ge₀.₅(100), with OH on each dimer's Si and H on its Ge, on alternate sides of the row, changing the number of Cl", "Core levels after adsorption of compounds of Al on Si₀.₅Ge₀.₅(100), with OH on each dimer's Si and H on its Ge, on alternate sides of the row, changing the ligands", "Core levels after adsorption of AlCl3 on the hydroxylated (100) faces of Si and Ge, changing the share of Ge", "Core levels after adsorption of AlCl3 on Si₀.₅Ge₀.₅(100), changing how the surface is ended"], "slab": "The slab was cut from the bulk crystal, with 7 atomic layers and an H-capped back. The lowest 2 layers and their H are held. The best arrangements from annealing with the learned potential PET-MAD-S were at most 0.01 eV lower in DFT. Here its cell has 28 Si, 28 Ge, 24 H, 4 O, Al and 3 Cl in all, on 1.22 nm², which makes 0.82 of the added species per nm². The alloy is one random arrangement, with each layer half Ge and every dimer Si–Ge, whereas Ge gathers at a real face.", "definition": "A binding energy is the energy that takes one electron out of that atom's core shell, with the other electrons relaxed and the nuclei held, as in the main line of an X-ray photoelectron spectrum (XPS). It counts from the clean face's vacuum level, with the substrate's own lines held where they are on the clean face, as spectra are aligned in practice. A measured spectrum counts from the sample's Fermi level, and so lies several eV lower, so it's the distances between the lines here, the substrate's included, that compare with one. A shift is this line less the other, so that a positive one is a higher binding energy. Its initial-state part is the change in the depth of the shell's Kohn–Sham level without a hole, and its final-state part is the rest, which is negative where the hole is better screened. Satellites, multiplets and vibrations are left out.", "method": "Plane-wave PAW DFT in VASP 6.6.1, in r²SCAN, HSE06 and PBEsol, all on that one structure, with a cutoff of 450 eV, real-space projectors, Gaussian smearing of 0.05 eV, a shifted 2×2 mesh, and the Coulomb kernel cut off across the vacuum. The PAW files are Si_GW, Ge_d, H, O, Al_GW and Cl_GW. Each energy is the difference of two self-consistent total energies, with and without the hole (ΔSCF). The hole is spherical and has no spin, and the rest of the core is frozen. The runs have no spin. The electron leaves the slab. Our own classical correction turns the thin slab, with a hole in every cell, into a thick solid with one hole. It treats the hole as a charge in a layered dielectric (after Komsa and Pasquarello, Phys. Rev. Lett. 110, 095505, 2013), whose permittivity is the slab's own answer to a field in r²SCAN. With a hole the bands' fillings are held, with few or no empty bands, so VASP's warnings of too few bands and of their order are expected. The energy is minimised until a step gains under 3 meV, or for at most 16 steps (twice, if those still gain over 30), in PBEsol from the ground state's orbitals, and then in each other functional from the last one's. That aims at the state which grows out of the ground state, though where the hole pulls an empty level down, electrons can drift into it. Ge's 3d shell is in the valence, so a hole in its 3p shell stands in for one in 3d. HSE06 took one point of that mesh, plus r²SCAN's change from there to the whole mesh. Charges are Bader's, from critic2, and count the hole's own. They're only a rough guide to a shift, since a hole makes its atom's basin swell, and the border between two atoms of one element moves easily. So a species' gain of Bader electrons overstates what the hole draws from the slab, most of all where its atom is bonded to the surface. A bond here is a distance within about 0.4 Å of the sum of two covalent radii.", "scale": "The calculation gives only differences, so each functional is made to match one measured line of each element, which no shift depends on: Al 2p3/2 at 72.7 eV from the Fermi level in aluminium (as given by Preobrajenski et al., 2021), with HSE06 made to match r²SCAN on AlCl3 gas instead; Cl 2p3/2 at 207.39 eV in HCl gas (as given by Beach, 1985); O 1s at 539.9 eV in H2O gas (as given by Ozaki et al., 2016); Ge 3d5/2 at 36.85 eV in GeH4 gas (our estimate from the unresolved doublet's 36.9 eV in Perry and Jolly, 1973, on a later calibration); Si 2p3/2 at 107.1 eV in SiH4 gas (our estimate from the 107.3 eV that Ozaki et al., 2016 give for Si 2p, which we take for the doublet's centre). ", "known_errors": "Our lab check was on bare and ended faces of Si, Ge, diamond and SiC, small organic molecules on Si and Ge, and bare III–V faces. r²SCAN missed 31 measured shifts between two lines of one element in one sample by 0.12 eV on average, or 25% of their mean size (HSE06 by 0.12 eV and PBEsol by 0.14 eV), and by 0.6 at most, and had the right sign in 24 of the 25 of 0.2 eV or more. It missed 6 distances between lines of unlike elements by 0.17 eV on average, or 0.06% (HSE06 by 0.16 eV and PBEsol by 0.24 eV), and by 0.3 at most. In a change of those from one species or surface to another it missed by 0.23 eV, or 25% of the changes' mean size. That met our own marks. It had no case like this one, with such a species on this sort of substrate, so these values' errors may be larger. The scale of Al is set in a metallic crystal, and carries over to other materials less well. On such scales r²SCAN's binding energies of gases were off from measurements by -0.1 to +0.1 eV for Sn, -1.2 to -0.3 eV for Ti, -1.1 to -0.3 eV for Cr, +0.3 to +0.4 eV for Fe and +0.2 to +0.9 eV for Co (at most 0.3%), and no other element was tested. A distance between such a line and another element's has that error too, and shifts between like compounds should be surer. On the molecules by which we chose the PAW files, r²SCAN's shifts differed on average from those of all-electron PySCF, whose whole core relaxes, by 0.15 eV for Al (6%; 6 molecules; 0.09 eV in the final-state part alone), 0.09 eV for Cl (3%; 7 molecules; 0.03 eV in the final-state part alone), 0.03 eV for O (2%; 8 molecules; 0.05 eV in the final-state part alone), 0.04 eV for Ge (1%; 5 molecules; 0.10 eV in the final-state part alone) and 0.18 eV for Si (7%; 6 molecules; 0.11 eV in the final-state part alone). In tests on a few insulators and semiconductors, a line moved by 0.03 eV on average and 0.16 at most with the holes twice as far apart, at the same coverage (21 holes, in PBEsol); by 0.03 eV on average and 0.10 at most with a thicker slab (9 holes, in PBEsol); by 0.01 eV on average and 0.08 at most with a finer k-mesh (15 holes, in PBEsol); by 0.03 eV on average and 0.13 at most with a cutoff of 600 eV and exact projectors (9 holes, in r²SCAN). Between our thin slabs of one compound, the distance of the substrate's own lines from each other varies by up to about 0.4 eV (0.7 in SrTiO₃). No shift of a surface species from a free molecule was checked against measurements, and such a one also has the error of the face's vacuum level. The lines are for this coverage, and include the field of the species in the other cells. In three PBEsol tests outside metals, a quarter of the coverage moved a line by 0.14 to 0.37 eV, or 14 to 27% of the species' change to the vacuum level. A line also depends on its structure: bonds 0.02 Å shorter moved one molecule's Hf 4f by 0.22 eV.", "substrate": {"about": "Its own lines are of a hole on one atom near the clean slab's middle, which is only 6 Å under its outermost atoms, moved by their initial-state shifts to the mean of that element's atoms there.", "binding_energy_eV": {"Si 2p3/2": {"r²SCAN": 103.64, "HSE06": 103.74, "PBEsol": 103.76}, "Ge 3d5/2": {"r²SCAN": 33.32, "HSE06": 33.42, "PBEsol": 33.37}}, "standard_deviation_of_those_atoms'_levels_in_r²SCAN_eV": {"Si": 0.15, "Ge": 0.1}, "electronic_permittivity_in_the_slab's_middle_in_r²SCAN": 12.2, "change_of_the_vacuum_level_from_the_clean_face's_in_r²SCAN_eV": 0.91}, "lines": [{"line": "Al 2p3/2", "atom": "Al1", "which_is": "Al in AlCl3, bonded to 3 Cl, and to O of the surface", "atoms_like_it_with_itself": 1, "bond_lengths_ang": {"Cl": [2.09, 2.12, 2.13], "surface O": [1.85]}, "height_over_the_clean_face's_outermost_heavy_atom_ang": 1.4, "binding_energy_eV": {"r²SCAN": 79.94, "HSE06": 79.9, "PBEsol": 79.66}, "shifts": [{"from": "free AlCl3's Al bonded to 3 Cl", "eV": {"r²SCAN": -2.7, "HSE06": -2.74, "PBEsol": -2.75}, "initial-state_part_in_r²SCAN_eV": -1.24, "final-state_part_in_r²SCAN_eV": -1.46}], "in_r²SCAN": {"bader_charge_without_and_with_the_hole_e": [2.41, 2.65], "species'_gain_of_bader_electrons_with_the_hole": 0.17, "correction_for_the_hole's_images_already_included_eV": 3.01}}, {"line": "Cl 2p3/2", "atom": "Cl2", "which_is": "Cl in AlCl3, bonded to Al", "atoms_like_it_with_itself": 3, "bond_lengths_ang": {"Al": [2.12]}, "height_over_the_clean_face's_outermost_heavy_atom_ang": 1.5, "binding_energy_eV": {"r²SCAN": 203.84, "HSE06": 203.82, "PBEsol": 203.82}, "shifts": [{"from": "free AlCl3's Cl bonded to Al", "eV": {"r²SCAN": -2.59, "HSE06": -2.61, "PBEsol": -2.62}, "initial-state_part_in_r²SCAN_eV": -1.04, "final-state_part_in_r²SCAN_eV": -1.55}], "in_r²SCAN": {"bader_charge_without_and_with_the_hole_e": [-0.81, 0.01], "species'_gain_of_bader_electrons_with_the_hole": 0.1, "range_of_the_like_atoms'_initial-state_shifts_from_this_one_eV": [-0.29, 0.05], "correction_for_the_hole's_images_already_included_eV": 2.98}}, {"line": "O 1s", "atom": "O3", "which_is": "surface O bonded to H and Si, and to Al of the species", "atoms_like_it_with_itself": 1, "bond_lengths_ang": {"H": [0.97], "Si": [1.77], "species Al": [1.85]}, "height_over_the_clean_face's_outermost_heavy_atom_ang": 0.0, "binding_energy_eV": {"r²SCAN": 538.29, "HSE06": 538.26, "PBEsol": 538.15}, "in_r²SCAN": {"bader_charge_without_and_with_the_hole_e": [-1.55, -1.02], "correction_for_the_hole's_images_already_included_eV": 2.67}}], "agreement_of_the_functionals": {"shifts_whose_sign_they_agree_on": 2, "shifts_whose_sign_they_disagree_on": 0, "their_mean_span": "0.04 eV, or 2% of the shifts' mean size"}, "clean_face's_top_atoms'_binding_energies_in_r²SCAN_eV": ["O bonded to H and Si, 0.0 Å deep: 536.54"], "structure": {"about": "In Å, with z along the outward normal. The atoms with lines are numbered, and the rest of the species and the slab's nearest atoms follow.", "cell_ang": [[11.067, 0.0, 0.0], [0.0, 11.067, 0.0], [0.0, 0.0, 24.0]], "atoms": ["Al1 0.00 0.00 0.00", "Cl2 0.49 -2.06 0.15", "O3 1.06 0.61 -1.39", "Cl 0.59 1.24 1.58", "Cl -1.97 0.34 -0.74", "H 1.61 1.38 -1.16", "Si 1.34 -0.02 -3.02", "H -4.28 0.35 -0.93", "H 0.73 -4.55 -0.69", "H -2.05 -2.64 -1.46", "O -5.16 0.59 -1.26", "H -2.12 3.50 -1.43", "Si 2.22 1.78 -4.25", "H 3.41 -2.04 -1.41", "Ge 3.04 -1.78 -2.88", "H 3.51 3.04 -1.49", "O 0.54 -5.21 -1.36", "Ge -0.60 -1.00 -4.03"]}, "run_times": ["the ground state of a slab in VASP, in PBEsol and then r²SCAN, with its answer to a field (88 atoms): 941 s on 16 vCPUs (AMD EPYC).", "the ground state of a slab in VASP, in PBEsol and then r²SCAN and then HSE06 (88 atoms): 1,940 s on 16 vCPUs (AMD EPYC).", "a core hole of a slab in VASP, in PBEsol and then r²SCAN, 3 runs (88 atoms): 439 to 796 s each on 16 vCPUs (Intel Xeon).", "a core hole of a slab in VASP, in PBEsol and then r²SCAN and then HSE06, 3 runs (88 atoms): 750 to 906 s each on 16 vCPUs (AMD EPYC, Intel Xeon)."]}